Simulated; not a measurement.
{"series": "dissociative adsorption, as the crystal changes (reaction: SiH₂Cl₂(g) → SiHCl₂* + H*; face: (001)-2×1; cover of the other sites: none; strain: that of growth on Si; at the two atoms of one dimer (bare Ge and bare Ge))", "what_changes": "the crystal", "about": "These values are gathered from the members' own records, and the series may have further members that aren't given here. A pair of members is compared in the methods that have both. The methods disagree on it if two put it in opposite orders, each by more than any stated margin, and it's otherwise too close to tell if one is within that margin. Signs are counted likewise. A percentage is null where the mean size is within the margin. Agreement between methods doesn't show that they're right.", "quantities": [{"quantity": "the barrier from the lowest earlier minimum on the surface to the saddle, in eV", "methods_and_checks": ["Plane-wave PAW DFT on slabs in the DFT code, with no zero-point terms. A learned potential proposed the structures, r²SCAN+rVV10 converged them, and any other method is a single point on those. This sort of step missed our check against measurements. Against 3 measured activation energies of hydrides' and HCl's sticking on Si(001) and Ge(001), with zero-point terms added and the lowest of our mechanisms for each, r²SCAN+rVV10 was off by 0.33 eV on average (98% of their mean size), and too low in each. On the same structures the error was 0.26 eV (77%) in HSE06-D3(BJ), 0.21 eV (62%) in rev-vdW-DF2, 0.19 eV (57%) in RPBE. An apparent activation energy of sticking is only a rough measure of the saddle's energy from the gas. RPBE has no dispersion term, so can put a state that dispersion binds, as it does a large adsorbed molecule, far too high. The methods' agreement is therefore also counted without it."], "members": [{"member": "Si", "note": "Its own record lists a doubt.", "r²SCAN+rVV10": 0.52, "HSE06-D3(BJ)": 0.58, "rev-vdW-DF2": 0.63, "RPBE": 0.66}, {"member": "Si₀.₅Ge₀.₅", "note": "Its own record lists a doubt.", "r²SCAN+rVV10": 0.55, "HSE06-D3(BJ)": 0.6, "rev-vdW-DF2": 0.66, "RPBE": 0.72}, {"member": "Si₀.₇₅Ge₀.₂₅", "r²SCAN+rVV10": 0.59, "HSE06-D3(BJ)": 0.67, "rev-vdW-DF2": 0.67, "RPBE": 0.67}], "agreement": {"margin": 0.03, "all methods but RPBE": {"on_each_member's_sign": {"agree": 3, "disagree": 0}, "on_each_pair's_order": {"agree": 1, "disagree": 0, "too_close_to_tell": 2}}, "all methods": {"on_each_member's_sign": {"agree": 3, "disagree": 0}, "on_each_pair's_order": {"agree": 0, "disagree": 1, "too_close_to_tell": 2}}, "HSE06-D3(BJ) against r²SCAN+rVV10": {"on_each_member's_sign": {"agree": 3, "disagree": 0}, "on_each_pair's_order": {"agree": 2, "disagree": 0, "too_close_to_tell": 1}, "mean_difference": 0.0633, "mean_absolute_difference_as_percent_of_the_mean_size": 11.4, "mean_absolute_difference_in_changes_between_members_as_percent_of_their_mean_size": 42.9}, "rev-vdW-DF2 against r²SCAN+rVV10": {"on_each_member's_sign": {"agree": 3, "disagree": 0}, "on_each_pair's_order": {"agree": 1, "disagree": 0, "too_close_to_tell": 2}, "mean_difference": 0.1, "mean_absolute_difference_as_percent_of_the_mean_size": 18.1, "mean_absolute_difference_in_changes_between_members_as_percent_of_their_mean_size": 42.9}, "RPBE against r²SCAN+rVV10": {"on_each_member's_sign": {"agree": 3, "disagree": 0}, "on_each_pair's_order": {"agree": 0, "disagree": 1, "too_close_to_tell": 2}, "mean_difference": 0.13, "mean_absolute_difference_as_percent_of_the_mean_size": 23.5, "mean_absolute_difference_in_changes_between_members_as_percent_of_their_mean_size": 128.6}}}, {"quantity": "the largest rise on the whole way from the reactants to the products, any desorption included, in eV", "methods_and_checks": ["Plane-wave PAW DFT on slabs in the DFT code, with no zero-point terms. A learned potential proposed the structures, r²SCAN+rVV10 converged them, and any other method is a single point on those. This sort of step missed our check against measurements. Against 3 measured activation energies of hydrides' and HCl's sticking on Si(001) and Ge(001), with zero-point terms added and the lowest of our mechanisms for each, r²SCAN+rVV10 was off by 0.33 eV on average (98% of their mean size), and too low in each. On the same structures the error was 0.26 eV (77%) in HSE06-D3(BJ), 0.21 eV (62%) in rev-vdW-DF2, 0.19 eV (57%) in RPBE. An apparent activation energy of sticking is only a rough measure of the saddle's energy from the gas. RPBE has no dispersion term, so can put a state that dispersion binds, as it does a large adsorbed molecule, far too high. The methods' agreement is therefore also counted without it."], "members": [{"member": "Si", "note": "Its own record lists a doubt.", "r²SCAN+rVV10": 0.52, "HSE06-D3(BJ)": 0.58, "rev-vdW-DF2": 0.63, "RPBE": 0.74}, {"member": "Si₀.₅Ge₀.₅", "note": "Its own record lists a doubt.", "r²SCAN+rVV10": 0.55, "HSE06-D3(BJ)": 0.6, "rev-vdW-DF2": 0.66, "RPBE": 0.86}, {"member": "Si₀.₇₅Ge₀.₂₅", "r²SCAN+rVV10": 0.59, "HSE06-D3(BJ)": 0.67, "rev-vdW-DF2": 0.67, "RPBE": 0.84}], "agreement": {"margin": 0.03, "all methods but RPBE": {"on_each_member's_sign": {"agree": 3, "disagree": 0}, "on_each_pair's_order": {"agree": 1, "disagree": 0, "too_close_to_tell": 2}}, "all methods": {"on_each_member's_sign": {"agree": 3, "disagree": 0}, "on_each_pair's_order": {"agree": 1, "disagree": 0, "too_close_to_tell": 2}}, "HSE06-D3(BJ) against r²SCAN+rVV10": {"on_each_member's_sign": {"agree": 3, "disagree": 0}, "on_each_pair's_order": {"agree": 2, "disagree": 0, "too_close_to_tell": 1}, "mean_difference": 0.0633, "mean_absolute_difference_as_percent_of_the_mean_size": 11.4, "mean_absolute_difference_in_changes_between_members_as_percent_of_their_mean_size": 42.9}, "rev-vdW-DF2 against r²SCAN+rVV10": {"on_each_member's_sign": {"agree": 3, "disagree": 0}, "on_each_pair's_order": {"agree": 1, "disagree": 0, "too_close_to_tell": 2}, "mean_difference": 0.1, "mean_absolute_difference_as_percent_of_the_mean_size": 18.1, "mean_absolute_difference_in_changes_between_members_as_percent_of_their_mean_size": 42.9}, "RPBE against r²SCAN+rVV10": {"on_each_member's_sign": {"agree": 3, "disagree": 0}, "on_each_pair's_order": {"agree": 1, "disagree": 0, "too_close_to_tell": 2}, "mean_difference": 0.26, "mean_absolute_difference_as_percent_of_the_mean_size": 47.0, "mean_absolute_difference_in_changes_between_members_as_percent_of_their_mean_size": 128.6}}}, {"quantity": "the saddle's energy from the gas, in eV", "methods_and_checks": ["Plane-wave PAW DFT on slabs in the DFT code, with no zero-point terms. A learned potential proposed the structures, r²SCAN+rVV10 converged them, and any other method is a single point on those. This sort of step missed our check against measurements. Against 3 measured activation energies of hydrides' and HCl's sticking on Si(001) and Ge(001), with zero-point terms added and the lowest of our mechanisms for each, r²SCAN+rVV10 was off by 0.33 eV on average (98% of their mean size), and too low in each. On the same structures the error was 0.26 eV (77%) in HSE06-D3(BJ), 0.21 eV (62%) in rev-vdW-DF2, 0.19 eV (57%) in RPBE. An apparent activation energy of sticking is only a rough measure of the saddle's energy from the gas. RPBE has no dispersion term, so can put a state that dispersion binds, as it does a large adsorbed molecule, far too high. The methods' agreement is therefore also counted without it."], "members": [{"member": "Si", "note": "Its own record lists a doubt.", "r²SCAN+rVV10": 0.06, "HSE06-D3(BJ)": 0.01, "rev-vdW-DF2": 0.2, "RPBE": 0.74}, {"member": "Si₀.₅Ge₀.₅", "note": "Its own record lists a doubt.", "r²SCAN+rVV10": 0.14, "HSE06-D3(BJ)": 0.07, "rev-vdW-DF2": 0.31, "RPBE": 0.86}, {"member": "Si₀.₇₅Ge₀.₂₅", "r²SCAN+rVV10": 0.12, "HSE06-D3(BJ)": 0.05, "rev-vdW-DF2": 0.23, "RPBE": 0.84}], "agreement": {"margin": 0.03, "all methods but RPBE": {"on_each_member's_sign": {"agree": 2, "disagree": 0, "too_close_to_tell": 1}, "on_each_pair's_order": {"agree": 1, "disagree": 0, "too_close_to_tell": 2}}, "all methods": {"on_each_member's_sign": {"agree": 2, "disagree": 0, "too_close_to_tell": 1}, "on_each_pair's_order": {"agree": 1, "disagree": 0, "too_close_to_tell": 2}}, "HSE06-D3(BJ) against r²SCAN+rVV10": {"on_each_member's_sign": {"agree": 2, "disagree": 0, "too_close_to_tell": 1}, "on_each_pair's_order": {"agree": 2, "disagree": 0, "too_close_to_tell": 1}, "mean_difference": -0.0633, "mean_absolute_difference_as_percent_of_the_mean_size": 59.4, "mean_absolute_difference_in_changes_between_members_as_percent_of_their_mean_size": 25.0}, "rev-vdW-DF2 against r²SCAN+rVV10": {"on_each_member's_sign": {"agree": 3, "disagree": 0}, "on_each_pair's_order": {"agree": 1, "disagree": 0, "too_close_to_tell": 2}, "mean_difference": 0.14, "mean_absolute_difference_as_percent_of_the_mean_size": 131.2, "mean_absolute_difference_in_changes_between_members_as_percent_of_their_mean_size": 75.0}, "RPBE against r²SCAN+rVV10": {"on_each_member's_sign": {"agree": 3, "disagree": 0}, "on_each_pair's_order": {"agree": 2, "disagree": 0, "too_close_to_tell": 1}, "mean_difference": 0.707, "mean_absolute_difference_as_percent_of_the_mean_size": 662.5, "mean_absolute_difference_in_changes_between_members_as_percent_of_their_mean_size": 50.0}}}, {"quantity": "the adsorption energy, in eV", "methods_and_checks": ["Plane-wave PAW DFT on slabs in the DFT code, with no zero-point terms. A learned potential proposed the structures, r²SCAN+rVV10 converged them, and any other method is a single point on those. This sort of step missed our check against measurements. Against 3 measured activation energies of hydrides' and HCl's sticking on Si(001) and Ge(001), with zero-point terms added and the lowest of our mechanisms for each, r²SCAN+rVV10 was off by 0.33 eV on average (98% of their mean size), and too low in each. On the same structures the error was 0.26 eV (77%) in HSE06-D3(BJ), 0.21 eV (62%) in rev-vdW-DF2, 0.19 eV (57%) in RPBE. An apparent activation energy of sticking is only a rough measure of the saddle's energy from the gas. RPBE has no dispersion term, so can put a state that dispersion binds, as it does a large adsorbed molecule, far too high. The methods' agreement is therefore also counted without it."], "members": [{"member": "Si", "note": "Its own record lists a doubt.", "r²SCAN+rVV10": -0.46, "HSE06-D3(BJ)": -0.58, "rev-vdW-DF2": -0.43, "RPBE": 0.08}, {"member": "Si₀.₅Ge₀.₅", "note": "Its own record lists a doubt.", "r²SCAN+rVV10": -0.41, "HSE06-D3(BJ)": -0.53, "rev-vdW-DF2": -0.35, "RPBE": 0.14}, {"member": "Si₀.₇₅Ge₀.₂₅", "r²SCAN+rVV10": -0.47, "HSE06-D3(BJ)": -0.62, "rev-vdW-DF2": -0.44, "RPBE": 0.17}], "agreement": {"margin": 0.03, "all methods but RPBE": {"on_each_member's_sign": {"agree": 3, "disagree": 0}, "on_each_pair's_order": {"agree": 2, "disagree": 0, "too_close_to_tell": 1}}, "all methods": {"on_each_member's_sign": {"agree": 0, "disagree": 3}, "on_each_pair's_order": {"agree": 1, "disagree": 1, "too_close_to_tell": 1}}, "HSE06-D3(BJ) against r²SCAN+rVV10": {"on_each_member's_sign": {"agree": 3, "disagree": 0}, "on_each_pair's_order": {"agree": 2, "disagree": 0, "too_close_to_tell": 1}, "mean_difference": -0.13, "mean_absolute_difference_as_percent_of_the_mean_size": 29.1, "mean_absolute_difference_in_changes_between_members_as_percent_of_their_mean_size": 50.0}, "rev-vdW-DF2 against r²SCAN+rVV10": {"on_each_member's_sign": {"agree": 3, "disagree": 0}, "on_each_pair's_order": {"agree": 2, "disagree": 0, "too_close_to_tell": 1}, "mean_difference": 0.04, "mean_absolute_difference_as_percent_of_the_mean_size": 9.0, "mean_absolute_difference_in_changes_between_members_as_percent_of_their_mean_size": 50.0}, "RPBE against r²SCAN+rVV10": {"on_each_member's_sign": {"agree": 0, "disagree": 3}, "on_each_pair's_order": {"agree": 1, "disagree": 0, "too_close_to_tell": 2}, "mean_difference": 0.577, "mean_absolute_difference_as_percent_of_the_mean_size": 129.1, "mean_absolute_difference_in_changes_between_members_as_percent_of_their_mean_size": 166.7}}}, {"quantity": "the reaction energy, in eV", "methods_and_checks": ["Plane-wave PAW DFT on slabs in the DFT code, with no zero-point terms. A learned potential proposed the structures, r²SCAN+rVV10 converged them, and any other method is a single point on those. This sort of step missed our check against measurements. Against 3 measured activation energies of hydrides' and HCl's sticking on Si(001) and Ge(001), with zero-point terms added and the lowest of our mechanisms for each, r²SCAN+rVV10 was off by 0.33 eV on average (98% of their mean size), and too low in each. On the same structures the error was 0.26 eV (77%) in HSE06-D3(BJ), 0.21 eV (62%) in rev-vdW-DF2, 0.19 eV (57%) in RPBE. An apparent activation energy of sticking is only a rough measure of the saddle's energy from the gas. RPBE has no dispersion term, so can put a state that dispersion binds, as it does a large adsorbed molecule, far too high. The methods' agreement is therefore also counted without it."], "members": [{"member": "Si", "note": "Its own record lists a doubt. In RPBE another of its products lies lower.", "r²SCAN+rVV10": -1.84, "HSE06-D3(BJ)": -1.99, "rev-vdW-DF2": -1.54, "RPBE": -0.84}, {"member": "Si₀.₅Ge₀.₅", "note": "Its own record lists a doubt. In RPBE another of its products lies lower.", "r²SCAN+rVV10": -1.75, "HSE06-D3(BJ)": -1.92, "rev-vdW-DF2": -1.41, "RPBE": -0.7}, {"member": "Si₀.₇₅Ge₀.₂₅", "r²SCAN+rVV10": -1.8, "HSE06-D3(BJ)": -1.96, "rev-vdW-DF2": -1.49, "RPBE": -0.78}], "agreement": {"margin": 0.03, "all methods but RPBE": {"on_each_member's_sign": {"agree": 3, "disagree": 0}, "on_each_pair's_order": {"agree": 2, "disagree": 0, "too_close_to_tell": 1}}, "all methods": {"on_each_member's_sign": {"agree": 3, "disagree": 0}, "on_each_pair's_order": {"agree": 2, "disagree": 0, "too_close_to_tell": 1}}, "HSE06-D3(BJ) against r²SCAN+rVV10": {"on_each_member's_sign": {"agree": 3, "disagree": 0}, "on_each_pair's_order": {"agree": 2, "disagree": 0, "too_close_to_tell": 1}, "mean_difference": -0.16, "mean_absolute_difference_as_percent_of_the_mean_size": 8.9, "mean_absolute_difference_in_changes_between_members_as_percent_of_their_mean_size": 22.2}, "rev-vdW-DF2 against r²SCAN+rVV10": {"on_each_member's_sign": {"agree": 3, "disagree": 0}, "on_each_pair's_order": {"agree": 3, "disagree": 0}, "mean_difference": 0.317, "mean_absolute_difference_as_percent_of_the_mean_size": 17.6, "mean_absolute_difference_in_changes_between_members_as_percent_of_their_mean_size": 44.4}, "RPBE against r²SCAN+rVV10": {"on_each_member's_sign": {"agree": 3, "disagree": 0}, "on_each_pair's_order": {"agree": 3, "disagree": 0}, "mean_difference": 1.02, "mean_absolute_difference_as_percent_of_the_mean_size": 57.0, "mean_absolute_difference_in_changes_between_members_as_percent_of_their_mean_size": 55.6}}}]}